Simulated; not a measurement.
{"film": "amorphous In–Ga–Zn oxide (In:Ga:Zn = 2:1:3)", "defect": "an oxygen vacancy", "series": "Oxygen vacancies in amorphous In–Ga–Zn oxide (In:Ga:Zn = 2:1:3), from site to site", "method": "Plane-wave PAW DFT in our DFT code, at the one k-point (¼, ¼, ¼) and at the film's own fixed lattice. r²SCAN found the structures, with the middle of a smooth cutoff at 330 eV in the searches and then at 540 eV. HSE06, DD-PBE0 and HISS are single points at those structures, at 510 eV. DD-PBE0 has 1/ε∞ = 0.26 of exact exchange, by the film's calculated ε∞, and HISS is a double range-separated hybrid. An even number of electrons was relaxed without spin, and then tested for a lower magnetic state in r²SCAN, but in the hybrids only at saddles with a narrow gap. \"HSE06, relaxed\" is no single point, but has each structure converged again in HSE06. At each charge DFT relaxed starting structures about the site, and for a full shell that stayed there a learned potential proposed more. The lowest form at the site was taken, which needn't be the lowest in the cell. Where hops were searched, it then settled, step by step, into any lower minimum that it reaches with its electrons kept, either over less than 0.2 eV or, if that minimum is no hop away, by a way no higher than its lowest hop. Values are for the settled form unless they say otherwise. A vacancy lies at that O site of the perfect film which is left over when all O are matched to those by the least movement, so it can move while trapped electrons stay on some of the same metals. An ionised one often settles at another site, and its main level then includes that move. Annealing, which wasn't done, would let an ionised one find lower sites and the glass close up further about it, and so raise its levels. A formation energy has the Fermi level at the conduction edge, counts O from ½O₂ and H from ½H₂ at rest, and has Kumagai and Oba's correction for a charge's images. A level (q/q′) is the Fermi level at which those charges tie. Levels are counted from the same method's conduction edge in the perfect cell, with its atoms at rest, so a negative one is in the gap and a positive one in the band. That edge is at Γ, from a 2×2×2 mesh. Electrons that spread over more than a quarter of the atoms are the band's, and give no value. Atoms' shares and charges, lengths and harmonic wavenumbers are r²SCAN's. A free energy adds the ideal gas and three modes for each atom that comes or goes, and no other change in the film's vibrations or edges. To see whether the glass itself had relaxed, each full shell's form was undone, with any missing O put back in the best of up to 25 holes. A form one hop away wasn't, and may include such a gain. It's the end of one of the lowest few hops, and others may end lower. In, Ga and Zn count as bonded to O within 2.65, 2.35 and 2.5 Å, and to H within 2.45, 2.2 and 2.25. A bond to O is broken or made if it passes that by 0.15 Å on both sides. Coordinates are in Å from the O, the vacant site, the H or the middle of two H.", "film's_making": "The film is modelled by 7 cubic, periodic and stoichiometric cells of 162 atoms, with no surface and no hydrogen of their own. A learned potential cooled each from a melt, at 10 K/ps from 1,900 to 700 K, at no pressure. 3 more of this film's cells were dropped for beginning to crystallise. r²SCAN relaxed the cells to zero pressure, though a cube keeps a shear stress of about 1 GPa, and aged them: it put a vacancy (neutral, and +2) or a proton at each O, or a hydride beside each metal atom, relaxed, undid that and relaxed again, and kept any form that was over 0.04 eV lower with no O–O or metal–metal bond. A wider search can still find lower ones. A sputtered or ALD film isn't made so, and its structure may differ.", "known_errors": "At 34 sites r²SCAN's search was repeated with twice the effort and another seed. Of their 60 forms, 49 kept their energy within 0.05 eV. Seven came out lower, by up to 0.4 eV (about 30% of r²SCAN's gap), and four higher, by up to 0.75. Forms in five compositions were relaxed again in cells eight times as large, in r²SCAN at the lower cutoff and with no new search. Some bare vacancies then gave their electrons to the band, and fell by 0.4 to 1.5 eV (30% of r²SCAN's gap or more), so the small cell can hold forms that a film wouldn't. They were all three neutral ones whose filled level lay within 0.3 eV of the conduction edge, three of 13 from there to 0.7, and seven of nine at +1 within 0.6, but none of 13 deeper forms. With electrons kept at the defect, 39 levels moved by 0.05 eV (root mean square; 4% of that gap), and 81 formation energies by 0.06, but 20 others, in which more than five atoms move over 0.5 Å, by 0.18 (15%). At the same structures, 16 r²SCAN levels differed in VASP by 0.04 eV, and 40 formation energies by 0.07 (root mean squares; 3 and 5% of the gap). From each method's conduction edge, 29 levels lay on average 0.57 eV higher in r²SCAN than in the RPA with G₀W₀'s edge, and 0.40 higher in HSE06 (19 and 14% of G₀W₀'s gap). DD-PBE0's and HISS's differed from the RPA's by 2 and 5% of it (root mean squares), though their gaps are 17% wider. Where the ionised vacancy barely stays at its site, how far it settles depends on the search. ", "lab_check": "We found no measured thermodynamic level or formation energy of this defect in an amorphous film, so those and their trends with composition are unchecked. In crystalline ZnO, each method makes the vacancy deep, with no stable +1 charge, as is observed. Its filled level's depth there was 32% (1.0 eV) less than its absorption peak's energy in HSE06, which misses our bar of 0.8 eV, and 9 to 11% less in DD-PBE0 and HISS. With no bar set, 53 neutral vacancies' filled levels in amorphous InGaZnO₄ were compared with the mean optical depths of states in two sorts of transistor, which were put down to vacancies only by comparison with DFT. On average HSE06's were 17 and 31% too shallow, DD-PBE0's 36 and 13% too deep, and HISS's within 15%. HSE06's gap of amorphous InGaZnO₄ is 21% under measured ones, and DD-PBE0's and HISS's are 8 to 9% over.", "cell": {"atoms": "In24 Ga12 Zn36 O90", "side_Å": 12.71, "film's_density_g/cm³": 6.06}, "site": "cell 5, site 88 (InZn2), an O that was chosen at random, apart from its cell's others", "that_O_in_the_perfect_film": {"its_metals_(and_how_many_O_each_has)": "Zn at 1.88 Å (4 O), Zn at 1.92 Å (4 O), In at 2.04 Å (5 O)", "Bader_charge_e": -1.28, "electron's_potential_energy_over_the_mean_at_O_eV": 0.29, "atoms_within_3.5_Å_xyz": "O 0.00 0.00 0.00; Zn 1.33 0.30 -1.28; Zn -1.88 -0.01 -0.39; In 0.78 -0.01 1.89; O -2.45 -1.70 0.52; O 0.50 1.30 -2.79; O -2.35 1.94 -0.70; O 2.51 1.19 1.46; O 2.25 -1.48 -1.61; O -0.64 -0.97 3.00; O -2.36 -0.14 -2.34; Zn 0.78 -2.70 -1.83; O 0.52 -3.32 0.09; Zn 2.83 -1.89 0.10; Zn -1.38 1.81 -2.54"}, "cell's_gap_eV": {"r²SCAN": 1.19, "HSE06": 2.26, "DD-PBE0": 3.05, "HISS": 3.2, "HSE06, relaxed": 2.31}, "calculated_static_permittivity_in_the_correction": 14.4, "charges": [{"charge": "+2", "starting_structures": "27, of which 5 went to another place or bonding", "has_settled_at_another_O_site": {"its_metals_(and_how_many_O_each_has)": "Ga at 1.84 Å (4 O), Zn at 1.90 Å (4 O), Ga at 1.97 Å (5 O)", "Bader_charge_e": -1.32, "electron's_potential_energy_over_the_mean_at_O_eV": 0.19}, "from_the_chosen_site_Å": 5.84, "film's_change": {"furthest_move": "O by 2.81 Å", "move_over_0.5_Å": "8 O, 2 Ga and 4 Zn", "bonds_broken": "1 Ga–O and 8 Zn–O", "bonds_made": "2 In–O and 7 Zn–O"}, "atoms_within_3.5_Å_xyz": "Ga -1.05 0.82 -0.38; O -1.25 -0.20 1.19; O -0.32 -0.06 -1.82; O 0.12 2.14 0.22; Zn 0.41 0.80 2.00; Ga 0.02 -1.89 -1.60; Zn 1.98 1.87 -0.26; O -0.32 -2.78 0.00; Zn -1.98 -1.91 0.65; O 2.40 0.92 1.42; O 1.89 -1.88 -1.59; O -2.61 1.55 -0.93; Zn 0.88 -2.88 1.60", "formation_energy_eV": {"r²SCAN": 2.4, "HSE06": 2.66, "DD-PBE0": 3.38, "HISS": 3.74, "HSE06, relaxed": 2.74}, "of_which_the_images'_correction_in_r²SCAN_eV": 0.42, "a_lower_form_one_hop_away": {"hop": "the vacancy moves", "barrier_in_r²SCAN_eV": 0.35, "formation_energy_eV": {"r²SCAN": 2.25, "HSE06": 2.38, "DD-PBE0": 3.09, "HISS": 3.34, "HSE06, relaxed": 2.46}}, "formation_energy_at_the_chosen_site,_before_it_settles_eV": {"r²SCAN": 3.21, "HSE06": 3.31, "DD-PBE0": 4.01, "HISS": 4.2, "HSE06, relaxed": 3.37}}, {"charge": "+1", "starting_structures": "6, of which 2 gave electrons to the conduction band", "trapped_electrons": {"of_the_highest_filled_level": "In with 4 O has 20% (and gains 0.38 e), Zn with 3 O has 14% (and gains 0.21 e), Zn with 4 O has 4% (and gains 0.06 e)", "closest_of_those_metals": "In–Zn at 2.80 Å, against 3.24 in the perfect film"}, "film's_change": {"furthest_move": "Zn by 0.99 Å", "move_over_0.5_Å": "2 Zn and 3 O", "bonds_broken": "2 In–O and 3 Zn–O", "bonds_made": "1 In–O and 4 Zn–O"}, "trapped_electrons'_Kohn–Sham_level_eV": {"r²SCAN": -0.35, "HSE06": -0.86, "DD-PBE0": -1.58, "HISS": -1.36, "HSE06, relaxed": -0.85}, "formation_energy_eV": {"r²SCAN": 3.61, "HSE06": 3.66, "DD-PBE0": 4.03, "HISS": 4.38, "HSE06, relaxed": 3.71}, "of_which_the_images'_correction_in_r²SCAN_eV": 0.13}, {"charge": "0", "starting_structures": "28, of which 1 gave electrons to the conduction band", "trapped_electrons": {"of_the_highest_filled_level": "Zn with 2 O has 19% (and gains 0.57 e), In with 4 O has 14% (and gains 0.57 e)", "closest_of_those_metals": "Zn–In at 2.55 Å, against 3.24 in the perfect film"}, "film's_change": {"furthest_move": "O by 0.80 Å", "move_over_0.5_Å": "2 O and 3 Zn", "bonds_broken": "3 Zn–O", "bonds_made": "1 In–O and 2 Zn–O"}, "atoms_within_3.5_Å_xyz": "Zn 0.72 0.19 -0.91; In 0.63 0.12 1.64; Zn -2.47 0.02 -0.32; O 2.05 -1.19 -1.49; O 0.50 1.18 -2.52; O -2.44 -1.73 0.54; O -0.68 -0.87 2.89; O -2.34 1.96 -0.66; O 2.61 1.20 1.33; Zn 0.77 -2.64 -1.81; Zn 2.79 -1.81 0.12; O 0.52 -3.30 0.08; O -2.46 -0.15 -2.27; Zn -1.43 1.79 -2.52", "trapped_electrons'_Kohn–Sham_level_eV": {"r²SCAN": -0.87, "HSE06": -1.56, "DD-PBE0": -2.3, "HISS": -2.16, "HSE06, relaxed": -1.61}, "formation_energy_eV": {"r²SCAN": 3.22, "HSE06": 3.08, "DD-PBE0": 3.11, "HISS": 3.5, "HSE06, relaxed": 3.09}}], "level_(+2/0)_from_the_conduction_edge_eV": {"r²SCAN": 0.41, "HSE06": 0.21, "DD-PBE0": -0.14, "HISS": -0.12, "HSE06, relaxed": 0.17}, "that_level_with_the_lower_forms_one_hop_away_eV": {"r²SCAN": 0.48, "HSE06": 0.35, "DD-PBE0": 0.01, "HISS": 0.08, "HSE06, relaxed": 0.31}, "stable_charge_at_the_conduction_edge,_before_any_hop": {"r²SCAN": "+2", "HSE06": "+2", "DD-PBE0": "0", "HISS": "0", "HSE06, relaxed": "+2"}, "those_methods_agree_on_it": false, "levels_with_every_charge_at_the_chosen_site_eV": {"(+2/0)": {"r²SCAN": 0.0, "HSE06": -0.11, "DD-PBE0": -0.45, "HISS": -0.35, "HSE06, relaxed": -0.14}, "(+2/+1)": {"r²SCAN": 0.4, "HSE06": 0.35, "DD-PBE0": 0.02, "HISS": 0.18, "HSE06, relaxed": 0.34}, "(+1/0)": {"r²SCAN": -0.39, "HSE06": -0.58, "DD-PBE0": -0.92, "HISS": -0.88, "HSE06, relaxed": -0.62}}, "correlation_energy_U_there,_the_second_electron's_level_less_the_first's_eV": {"r²SCAN": -0.79, "HSE06": -0.93, "DD-PBE0": -0.94, "HISS": -1.06, "HSE06, relaxed": -0.96}, "notes": ["At charge +2, the film doesn't go back once the defect is undone, but in r²SCAN stays 0.23 eV over where it began.", "At charge +1, in r²SCAN, the highest filled level lies over the conduction edge or within 0.6 eV of it, so in a larger cell the band may take its electrons.", "In DD-PBE0 and HISS, the other charge is the stable one after that hop."], "note_on_the_runs": "A run of rough relaxations has up to four, with the time of all and the steps of the longest.", "run_times": ["rough r²SCAN relaxations of a search, in our DFT code, 30 runs (161 to 162 atoms): 33 to 518 s each on 8 vCPUs (AMD EPYC).", "relaxations with a learned potential, and not DFT, 2 runs (161 atoms): 6 to 15 s each on one shared H100.", "rough r²SCAN relaxations of a search, in our DFT code, 20 runs (161 to 162 atoms): 131 to 2,262 s each on 4 vCPUs (AMD EPYC, Intel Xeon).", "r²SCAN relaxation and single point, in our DFT code, 6 runs (161 to 162 atoms): 207 to 1,463 s each on 8 vCPUs (Intel Xeon).", "single points in HSE06, DD-PBE0, HISS, with the search for lower states, in our DFT code, 4 runs (161 atoms): 43 to 231 s each on one H100.", "HSE06 relaxation and single point, in our DFT code, 4 runs (161 atoms): 23 to 59 s each on one H100.", "the molecule O₂ in each method, in our DFT code (2 atoms): 46 s on one H200.", "r²SCAN force constants by finite differences, in our DFT code (162 atoms): 340 s on 8 vCPUs (Intel Xeon).", "single points in HSE06, DD-PBE0, HISS, with the search for lower states, in our DFT code (162 atoms): 1,589 s on 16 vCPUs (Intel Xeon).", "HSE06 relaxation and single point, in our DFT code (162 atoms): 527 s on 16 vCPUs (Intel Xeon).", "single points in r²SCAN, HSE06, DD-PBE0, HISS, with the search for lower states, in our DFT code (162 atoms): 7,338 s on 32 vCPUs (Intel Xeon).", "single points in HSE06, with the search for lower states, in our DFT code (162 atoms): 39 s on one H100."]}